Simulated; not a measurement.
{"material": "amorphous Si₆₅Al₂₁B₁₄ oxide", "nominal_atomic_percent": {"Al": 7.43, "B": 4.96, "O": 64.6, "Si": 23.01}, "how_its_cells_were_made": "The learned potential PET-MAD-S 1.6 cooled 6 melts of about 98 atoms (starting temperature 3900 to 4500 K) at 110 to 120 K/ps, with its pressure corrected to DFT's, to 45% of their starting temperature, and then to 300 K in a few ps. VASP, in r²SCAN+rVV10 without spin, then relaxed each glass's atoms and volume at 0 K. Springs kept the hot anions from pairing. So fast a quench leaves more disorder than a real glass has, and the composition may really crystallise or unmix.", "cells": 6, "density": {"method": "The volume that VASP's r²SCAN+rVV10 gave after the learned potential's quench.", "known_error": "It was 4% from the measured density (root mean square) in 45 oxide glasses and dense films.", "caution": "Some of these results are doubtful; see the notes after them.", "g_per_cm3": 2.28, "notes_on_the_results": {"caution": ["In cell 1, 9.6% of the volume lies over 2.2 Å from any atom, where another cell of this glass has 1%. Such holes can put the density, the conductivity and the dielectric constants far under a dense film's."]}}, "thermal_conductivity": {"method": "Calculated by the harmonic theory of Allen and Feldman, in r²SCAN+rVV10 without spin, by our plane-wave PAW DFT code. That relaxed each cell's atoms again at its volume, to 0.003 eV/Å, and found its force constants by perturbation theory, at 500 eV and Γ. They were interpolated to 4×4×4 wavevectors, with the long-ranged forces of the Born charges. A mode's diffusivity sums its couplings to the others by the heat flux, and we gave that sum's delta function a Gaussian's standard deviation of 1.5 to 1.6 meV, which is four spacings of the lower half of the modes. The modes have Bose–Einstein statistics, and the structure is frozen at every temperature. Anharmonicity, the long free paths of sound waves, any electrons' heat and a film's interfaces are left out.", "known_error": "It usually reads low, and it failed its check on films. For about 55 bulk oxide glasses at room temperature, it gave a median 0.8 of the measured value, and 0.65 to 1.1 for eight in ten. About a quarter of those were measured as diffusivities, which we multiplied by our own heat capacities. For 19 oxide and nitride films the median was 0.8 too, but that range was 0.5 to 1.6, and it predicted the changes between one laboratory's films no better than assuming none. In–Zn and In–Ga–Zn oxides read 0.45 to 0.75, and no oxide of Hf or Zr could be checked. Other temperatures are nearly unchecked, and the cold values can be much lower still, as Si₃N₄'s was at 100 K.", "numerical_tests": "In tests on three to fourteen oxide cells each, other k-points, a higher cutoff or HSE06 moved the value at 300 K by under 2%. Twice the atoms moved Al₂O₃'s by 2%, and SiO₂'s by −1 ± 8%. VASP's force constants, with our own sum, agreed within 3% in two cells.", "at_300_k_w_per_m_k": 0.872, "its_standard_error_over_the_cells": 0.05, "by_cell_at_300_k_w_per_m_k": {"1": 0.748, "2": 0.898, "3": 1.09, "4": 0.833, "5": 0.85, "6": 0.814}, "thermal_diffusivity_at_300_k_mm2_per_s": 0.502, "by_temperature_w_per_m_k": {"100 K": 0.423, "150 K": 0.595, "200 K": 0.717, "250 K": 0.806, "300 K": 0.872, "400 K": 0.964, "500 K": 1.02, "600 K": 1.06}}, "minimum_thermal_conductivity": {"method": "Cahill and Pohl's formula, for comparison, with the speeds of sound from Voigt's averages of VASP's r²SCAN+rVV10 elastic constants. For those a learned potential proposed how the ions follow a strain.", "known_error": "For about 75 oxides and nitrides, the value at 300 K was a median 1.0 times the measured one, and 0.7 to 1.6 for eight in ten. Such cells' Young's moduli average about a fifth under the measured ones, so the speeds are probably a tenth low.", "longitudinal_and_transverse_speeds_km_per_s": [5.94, 3.48], "at_300_k_w_per_m_k": 1.1, "at_high_temperature_w_per_m_k": 1.2}, "thermodynamics": {"method": "Our harmonic sums over the same r²SCAN+rVV10 modes of our DFT code, at constant volume.", "known_error": "They weren't checked against measurements. They leave out anharmonicity, expansion, the glass transition and the configurational entropy.", "heat_capacity_j_per_g_k": {"100 K": 0.269, "150 K": 0.424, "200 K": 0.555, "250 K": 0.667, "300 K": 0.761, "400 K": 0.905, "500 K": 1.0, "600 K": 1.07}, "vibrational_entropy_at_300_k_j_per_k_and_mole_of_atoms": 13.9, "zero_point_energy_mev_per_atom": 105.0}, "vibrations": {"method": "Our sums over the same harmonic r²SCAN+rVV10 modes and Allen–Feldman diffusivities of our DFT code, with the cells pooled. A participation ratio is 1 where all atoms share a mode's energy equally.", "known_error": "They weren't checked against measurements. In four cells of various glasses, VASP's wavenumbers agreed within about 5 cm⁻¹ (root mean square). So small a cell describes the lowest band poorly, and overstates a localised mode's participation ratio.", "columns": ["per cent of the modes", "their mean diffusivity in mm²/s", "per cent of the conductivity at 300 K", "their mean participation ratio at Γ", "per cent of the infrared intensity at Γ, by the Born charges of every cell"], "by_wavenumber_per_cm": {"0 to 100": [5.8, 0.86, 16.5, 0.47, 0.1], "100 to 200": [11.6, 0.723, 27.1, 0.49, 0.3], "200 to 300": [12.0, 0.597, 21.5, 0.46, 1.3], "300 to 400": [12.6, 0.436, 14.8, 0.47, 4.6], "400 to 500": [10.7, 0.331, 8.3, 0.44, 8.0], "500 to 600": [6.3, 0.284, 3.5, 0.36, 4.3], "600 to 700": [6.6, 0.324, 3.4, 0.29, 4.8], "700 to 800": [6.7, 0.272, 2.3, 0.29, 5.7], "800 to 900": [6.0, 0.148, 0.9, 0.2, 7.7], "900 to 1000": [3.8, 0.068, 0.2, 0.11, 8.1], "1000 to 1100": [7.1, 0.158, 0.6, 0.16, 27.8], "1100 to 1200": [6.5, 0.256, 0.7, 0.19, 14.5], "1200 to 1300": [2.0, 0.166, 0.1, 0.09, 3.0], "1300 to 1400": [1.1, 0.123, 0.0, 0.05, 3.8], "1400 to 1500": [1.1, 0.111, 0.0, 0.03, 4.6], "1500 to 1600": [0.2, 0.047, 0.0, 0.02, 1.5], "1600 to 1700": [0.1, 0.084, 0.0, null, 0.0]}}, "dielectric_response": {"method": "Perturbation theory in r²SCAN+rVV10 by our DFT code, on a shifted 2×2×2 mesh, with the ions' part from the harmonic modes at Γ. One soft mode can dominate that part in a cell, so these are medians over every cell.", "known_error": "These weren't themselves checked against measurements. In 356 oxide cells both constants were a median 2% above those of a method in VASP, whose static constant erred by about 25% against measured oxides. That one was 1.6 to 1.8 times too high for five of nine films with much La or Zr, and only 0.4 to 0.6 of the four highest measured constants, those of Nb₂O₅, SrTa₂O₆, LaLuO₃ and a bismuth borate.", "electronic_dielectric_constant": 2.22, "static_dielectric_constant": 4.16, "mean_born_charges_e": {"Al": 2.67, "B": 2.18, "O": -1.61, "Si": 3.19}}, "run_times": ["r²SCAN+rVV10 relaxation, perturbation theory with a field and Allen–Feldman sums in our DFT code, 6 runs (96 to 99 atoms): 328 to 490 s each on 16 vCPUs (AMD EPYC)."]}